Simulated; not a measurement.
{"formula": "NbC", "space_group": "Fm-3m", "property": "the elastic constants, and the bulk, shear and Young's moduli", "method": {"name": "small strains, starting from the crystal as relaxed in PBE+D3", "program": "our DFT code", "run_in": "PBE+D3", "as_run": ["Our DFT code strained the relaxed crystal, in PBE+D3."], "in_general": "The cell is strained slightly along each independent direction, its atoms are relaxed, and the elastic constants are read from the stresses, in the ground state's own method and magnetic order. The moduli are Hill's means for a dense polycrystal at 0 K. They say how a perfect crystal gives at first, and nothing of when it yields or breaks. Our DFT code, VASP or ABINIT gives the forces and stresses, and our own scripts fit the constants to them. Outside our DFT code they also relax the atoms, and they correct VASP's stress for its cutoff."}, "notes": ["Our DFT code strained the relaxed crystal, in PBE+D3."], "values": {"bulk_modulus_in_GPa": 318, "shear_modulus_in_GPa": 218, "Young's_modulus_in_GPa": 532}, "structure": {"cell": {"a": 4.45}, "sites": [["Nb", "4a", 0, 0, 0], ["C", "4b", 0.5, 0.5, 0.5]], "relaxed_in": "PBE+D3", "starting_structure": "a measured one from the Crystallography Open Database"}, "notes_on_the_results": {"notes": ["Elastic constants in GPa (atoms relaxed under strains of about 2%): C₁₁ = 718, C₁₂ = 118, C₄₄ = 175.", "A polycrystal, by Hill's mean: bulk modulus 318 GPa, shear modulus 218 GPa, Young's modulus 532 GPa, Poisson's ratio 0.22."]}, "run_times": {"this_calculation": ["Our DFT code, PBE+D3 relaxation in a fixed cell for the elastic constants, 2 runs (2 atoms, 26×26×26 k-mesh, 1 step): 3 to 7 s each on 16 vCPUs (Intel Xeon)."]}}